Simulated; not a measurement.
{"material": "amorphous Sn₀.₆Ta₀.₄O₂.₂ on 4H-SiC", "family": "amorphous insulators on GaN and silicon carbide", "design": {"channel": "4H-SiC", "host": "Sn", "guest": "Ta", "share": 0.4, "nitrogen": 0}, "what": "one cell of amorphous Sn₀.₆Ta₀.₄O₂.₂", "formula": "Sn21Ta14O77", "method": "Quenched from the melt with the learned potential PET-MAD, which also gave the vibrations, and relaxed with its cell in r²SCAN (our DFT code). The gap with vibrations is from one snapshot, so its difference from the gap at rest is noisy. A gap is at Γ. It passes over one filled level for every 20 anions, and up to as many empty ones that are spread over fewer than ten atoms. The optical permittivity is from r²SCAN in VASP.", "check_against_measurements": {"summary": "Barriers for holes were compared with 18 photoemission values from three groups, mostly of simple oxides on GaN. A change of insulator within one group's values was 0.63 eV off, against 1.03 eV for predicting no change, but among the metal oxides alone it was hardly better than predicting no change. Barriers for electrons failed the same check (1.6 eV off, no better than no change), and oxynitrides, the interface's own dipole and the other properties are unchecked.", "properties": {"barrier for holes": {"bar": "missed, with an error in a change of 0.63 eV, where 0.5 was allowed and predicting no change gives 1.03", "least_change_taken_as_resolved": "0.65 eV"}}, "failed": {"barrier for electrons": "an error in a change of 1.63 eV, against a bar of 0.50 and 1.60 for predicting no change"}}, "known_limit": "Against 12 measured cases on GaN and SiC, ten of this method's conduction edges were within about 0.8 eV, as often high as low. MgO's was about 3 eV too low, and that of an oxide of Al and Ti 1.5 eV too high. So a change in the barrier for electrons between insulators was no better than predicting none.", "caveats": ["By our own rule, a cell is partly crystallised if its cations' strongest Bragg peak is over half a perfect crystal's. Glassy ones have 0.15 to 0.4 of it, and some lie between.", "The hybrid's gaps of these glasses can miss those of real films by about 2 eV either way. Silica's is 9.9 eV against a measured 8.9 (Afanas'ev and Stesmans, 2000), and MgO's barriers on GaN are 2.3 eV for holes and 0.1 for electrons, against a measured 1.2 and 2.8 (Supardan and colleagues, 2019)."], "quench_ps": 15.0, "partly_crystallised": false, "density_g_cm3": 6.674, "optical_permittivity_zz": 3.946, "gap_ev": {"r2scan": 2.615, "hse06": 3.664, "dielectric_dependent_pbe0": 4.443, "dielectric_dependent_pbe0_with_vibrations": 4.289}, "cations": {"Sn": {"anions_around": 5.714, "median_bond_angstrom": 2.064}, "Ta": {"anions_around": 5.643, "median_bond_angstrom": 1.964}}, "largest_force_left_ev_angstrom": 0.043, "structure_from_learned_potential": {"lattice_angstrom": [[11.632, 0.0, 0.0], [0.0, 11.632, 0.0], [0.0, 0.0, 11.632]], "sites_fractional": [["Sn", 0.3978, 0.7527, 0.5876], ["O", 0.2868, 0.0074, 0.4774], ["O", 0.7391, 0.4592, 0.7009], ["O", 0.2845, 0.6935, 0.1359], ["O", 0.5817, 0.5567, 0.0897], ["Sn", 0.5765, 0.7716, 0.3372], ["Sn", 0.1546, 0.0915, 0.3834], ["O", 0.8408, 0.413, 0.3683], ["O", 0.9244, 0.8437, 0.4857], ["O", 0.0924, 0.5818, 0.1692], ["O", 0.6504, 0.657, 0.8597], ["Ta", 0.2754, 0.8174, 0.0118], ["Ta", 0.4729, 0.1272, 0.8252], ["O", 0.837, 0.7574, 0.0031], ["O", 0.8803, 0.3136, 0.7752], ["O", 0.5164, 0.9205, 0.266], ["O", 0.3984, 0.2295, 0.1757], ["O", 0.3133, 0.5015, 0.2831], ["O", 0.9034, 0.0956, 0.6897], ["Sn", 0.8777, 0.2457, 0.2787], ["O", 0.7271, 0.1935, 0.339], ["O", 0.6438, 0.3632, 0.4946], ["Sn", 0.9565, 0.522, 0.2724], ["Sn", 0.5752, 0.8234, 0.8484], ["O", 0.3561, 0.5059, 0.9997], ["O", 0.3084, 0.664, 0.7106], ["O", 0.6986, 0.7655, 0.2193], ["O", 0.8161, 0.5276, 0.1672], ["O", 0.4968, 0.5109, 0.7905], ["O", 0.3728, 0.9447, 0.0451], ["Ta", 0.845, 0.7476, 0.8398], ["Ta", 0.2032, 0.5362, 0.0368], ["O", 0.3314, 0.1619, 0.9288], ["O", 0.3389, 0.1208, 0.7157], ["O", 0.1192, 0.2796, 0.6696], ["Sn", 0.4993, 0.5844, 0.9469], ["Sn", 0.714, 0.1468, 0.0309], ["O", 0.1243, 0.4284, 0.9551], ["Ta", 0.7496, 0.8545, 0.1008], ["O", 0.3212, 0.3547, 0.794], ["O", 0.4726, 0.5618, 0.5836], ["O", 0.1, 0.5773, 0.705], ["Ta", 0.8351, 0.4337, 0.8726], ["Sn", 0.0558, 0.2956, 0.0622], ["O", 0.7072, 0.5743, 0.5176], ["O", 0.9134, 0.8776, 0.1893], ["Sn", 0.9757, 0.0764, 0.8453], ["Sn", 0.2133, 0.6456, 0.2909], ["Ta", 0.979, 0.8293, 0.3343], ["Ta", 0.5935, 0.2775, 0.3746], ["O", 0.5303, 0.6124, 0.3358], ["Sn", 0.2121, 0.2223, 0.7993], ["O", 0.305, 0.037, 0.267], ["O", 0.9534, 0.9746, 0.9727], ["Ta", 0.8206, 0.7109, 0.517], ["Ta", 0.425, 0.9975, 0.3733], ["Sn", 0.344, 0.4923, 0.7022], ["O", 0.506, 0.1324, 0.4048], ["Sn", 0.6258, 0.5916, 0.6882], ["O", 0.4335, 0.7427, 0.9308], ["O", 0.6983, 0.7918, 0.4541], ["O", 0.9164, 0.5717, 0.5333], ["O", 0.4646, 0.8506, 0.4578], ["O", 0.3151, 0.6712, 0.4423], ["O", 0.1531, 0.8874, 0.0886], ["O", 0.5058, 0.9776, 0.8205], ["O", 0.6204, 0.8592, 0.0111], ["O", 0.905, 0.6809, 0.335], ["O", 0.2308, 0.8551, 0.8611], ["O", 0.9167, 0.3805, 0.9954], ["O", 0.6062, 0.3807, 0.2495], ["O", 0.5462, 0.75, 0.6834], ["O", 0.1789, 0.6622, 0.9367], ["O", 0.0963, 0.5395, 0.3857], ["Ta", 0.3073, 0.3309, 0.2612], ["O", 0.987, 0.186, 0.4019], ["O", 0.994, 0.36, 0.2171], ["O", 0.1484, 0.8459, 0.635], ["O", 0.7988, 0.1321, 0.8838], ["O", 0.9893, 0.7973, 0.8016], ["O", 0.2668, 0.4627, 0.5484], ["O", 0.8111, 0.2568, 0.5679], ["O", 0.071, 0.208, 0.9108], ["O", 0.9739, 0.3821, 0.5516], ["O", 0.1345, 0.0541, 0.7714], ["O", 0.0516, 0.9893, 0.2983], ["O", 0.1056, 0.0746, 0.5478], ["O", 0.1553, 0.1373, 0.1162], ["O", 0.8844, 0.5837, 0.851], ["O", 0.7427, 0.018, 0.1301], ["Sn", 0.4153, 0.5254, 0.4251], ["Sn", 0.1488, 0.7302, 0.7702], ["O", 0.7537, 0.281, 0.1266], ["O", 0.5573, 0.1611, 0.9671], ["O", 0.592, 0.1909, 0.7294], ["O", 0.2071, 0.372, 0.141], ["Sn", 0.3209, 0.0977, 0.0923], ["O", 0.3637, 0.9018, 0.659], ["Sn", 0.9917, 0.2091, 0.5782], ["Sn", 0.0937, 0.5036, 0.5552], ["Ta", 0.6915, 0.444, 0.1226], ["Sn", 0.7606, 0.2, 0.7239], ["O", 0.7896, 0.7105, 0.6736], ["O", 0.7408, 0.8712, 0.8158], ["O", 0.9417, 0.1593, 0.1369], ["O", 0.4314, 0.3555, 0.3859], ["Sn", 0.0298, 0.0043, 0.1219], ["O", 0.6928, 0.4179, 0.9527], ["O", 0.2146, 0.2484, 0.3579], ["Ta", 0.226, 0.984, 0.644], ["Ta", 0.8063, 0.4325, 0.5332], ["O", 0.1288, 0.7831, 0.3392]]}, "structure_after_r2scan": {"lattice_angstrom": [[11.374, -0.186, 0.245], [-0.186, 11.531, 0.037], [0.245, 0.037, 11.88]], "sites_fractional": [["Sn", 0.4101, 0.7592, 0.5887], ["O", 0.2842, 0.996, 0.4727], ["O", 0.7391, 0.4655, 0.7001], ["O", 0.2899, 0.6852, 0.1307], ["O", 0.5766, 0.5318, 0.0931], ["Sn", 0.5861, 0.774, 0.3341], ["Sn", 0.1628, 0.0915, 0.3849], ["O", 0.8548, 0.4109, 0.3782], ["O", 0.9431, 0.8451, 0.4822], ["O", 0.0934, 0.5878, 0.1738], ["O", 0.6607, 0.6642, 0.8519], ["Ta", 0.2805, 0.8161, 0.015], ["Ta", 0.455, 0.1224, 0.8194], ["O", 0.8212, 0.7526, 0.9915], ["O", 0.8717, 0.31, 0.7825], ["O", 0.5105, 0.9108, 0.258], ["O", 0.4093, 0.2399, 0.1711], ["O", 0.3266, 0.5088, 0.2918], ["O", 0.8944, 0.0861, 0.6943], ["Sn", 0.8933, 0.2414, 0.2978], ["O", 0.7337, 0.1912, 0.3405], ["O", 0.6488, 0.3613, 0.4973], ["Sn", 0.9543, 0.5227, 0.2702], ["Sn", 0.5854, 0.8331, 0.8514], ["O", 0.3538, 0.5097, 0.9819], ["O", 0.3194, 0.676, 0.7196], ["O", 0.6927, 0.7669, 0.1982], ["O", 0.8163, 0.5199, 0.1702], ["O", 0.4928, 0.5184, 0.7858], ["O", 0.3735, 0.9465, 0.0504], ["Ta", 0.8466, 0.7471, 0.8329], ["Ta", 0.2038, 0.5329, 0.041], ["O", 0.3097, 0.1572, 0.9198], ["O", 0.3275, 0.1189, 0.7129], ["O", 0.1106, 0.2763, 0.6792], ["Sn", 0.5169, 0.5746, 0.9458], ["Sn", 0.6703, 0.1017, 0.0268], ["O", 0.107, 0.4208, 0.9713], ["Ta", 0.7709, 0.8649, 0.0993], ["O", 0.3069, 0.3551, 0.7945], ["O", 0.4757, 0.5784, 0.5837], ["O", 0.1252, 0.5665, 0.7079], ["Ta", 0.8211, 0.4411, 0.8574], ["Sn", 0.0136, 0.294, 0.0508], ["O", 0.7149, 0.5749, 0.5184], ["O", 0.9169, 0.8754, 0.1915], ["Sn", 0.9542, 0.0483, 0.848], ["Sn", 0.2212, 0.644, 0.2921], ["Ta", 0.9905, 0.8311, 0.3313], ["Ta", 0.5994, 0.2827, 0.3736], ["O", 0.5406, 0.6132, 0.344], ["Sn", 0.1941, 0.217, 0.8053], ["O", 0.3085, 0.0416, 0.2656], ["O", 0.9326, 0.97, 0.9936], ["Ta", 0.8288, 0.7124, 0.5127], ["Ta", 0.4263, 0.9947, 0.3657], ["Sn", 0.328, 0.5008, 0.7126], ["O", 0.5089, 0.1315, 0.3948], ["Sn", 0.6246, 0.6003, 0.6845], ["O", 0.4559, 0.742, 0.9443], ["O", 0.7146, 0.7949, 0.4409], ["O", 0.9272, 0.5748, 0.5411], ["O", 0.48, 0.8558, 0.4574], ["O", 0.3148, 0.6759, 0.4468], ["O", 0.1473, 0.8787, 0.0862], ["O", 0.5079, 0.9783, 0.8057], ["O", 0.6459, 0.9157, 0.9954], ["O", 0.9083, 0.6808, 0.3385], ["O", 0.2467, 0.8537, 0.8668], ["O", 0.8699, 0.3854, 0.0014], ["O", 0.6332, 0.3828, 0.2542], ["O", 0.5567, 0.7633, 0.686], ["O", 0.1733, 0.6574, 0.9392], ["O", 0.0993, 0.538, 0.385], ["Ta", 0.3165, 0.3395, 0.2584], ["O", 0.9928, 0.1814, 0.4142], ["O", 0.9937, 0.3603, 0.2101], ["O", 0.1463, 0.838, 0.643], ["O", 0.7779, 0.1152, 0.8863], ["O", 0.9984, 0.8067, 0.8143], ["O", 0.2732, 0.4624, 0.5527], ["O", 0.8084, 0.2527, 0.5801], ["O", 0.0411, 0.1932, 0.9136], ["O", 0.978, 0.3804, 0.5571], ["O", 0.1198, 0.0428, 0.7736], ["O", 0.0542, 0.9956, 0.2965], ["O", 0.1092, 0.0764, 0.5497], ["O", 0.1627, 0.1387, 0.1093], ["O", 0.8976, 0.584, 0.8356], ["O", 0.7394, 0.0196, 0.1511], ["Sn", 0.4163, 0.5285, 0.4346], ["Sn", 0.1562, 0.7294, 0.7803], ["O", 0.6929, 0.2601, 0.0861], ["O", 0.5079, 0.1341, 0.9784], ["O", 0.5831, 0.208, 0.7478], ["O", 0.225, 0.3928, 0.1466], ["Sn", 0.3359, 0.1091, 0.0843], ["O", 0.3646, 0.909, 0.6513], ["Sn", 0.9901, 0.2048, 0.5865], ["Sn", 0.0989, 0.5096, 0.553], ["Ta", 0.7007, 0.4256, 0.1057], ["Sn", 0.7541, 0.1899, 0.734], ["O", 0.7978, 0.7162, 0.6681], ["O", 0.7581, 0.8799, 0.805], ["O", 0.937, 0.1581, 0.1481], ["O", 0.4384, 0.3587, 0.3847], ["Sn", 0.0387, 0.0094, 0.1212], ["O", 0.6711, 0.4408, 0.9289], ["O", 0.2149, 0.2527, 0.3529], ["Ta", 0.2215, 0.982, 0.6414], ["Ta", 0.8101, 0.4299, 0.5389], ["O", 0.1434, 0.7895, 0.3289]]}, "run_times": ["r²SCAN and HSE06 on the channel's crystal in our DFT code (8 atoms): 8 s on 16 vCPUs (Intel Xeon).", "melt, quench and vibrations of the glass with PET-MAD, 6 runs (112 atoms): 1,865 to 2,452 s each on 4 vCPUs (AMD EPYC).", "r²SCAN relaxation of the glass in our DFT code, 6 runs (112 atoms): 153 to 952 s each on 16 vCPUs (AMD EPYC, Intel Xeon).", "levels of the glass in our DFT code, once with HSE06 and twice with dielectric-dependent PBE0, 6 runs (112 atoms): 381 to 1,181 s each on 16 vCPUs (AMD EPYC, Intel Xeon).", "melt and quench of the insulator on the channel with PET-MAD, 10 runs (276 atoms): 595 to 3,825 s each on 16 vCPUs (AMD EPYC, Intel Xeon).", "r²SCAN relaxation of the stack in our DFT code, 10 runs (372 atoms): 335 to 848 s each on 16 vCPUs (Intel Xeon)."]}